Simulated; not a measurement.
{"formula": "NbZn5", "space_group": "Cmmm", "property": "electric field gradients and quadrupole couplings", "method": {"name": "r²SCAN", "program": "our DFT code", "known_error": "In our tests on 74 crystals, 83 quadrupole couplings of various elements lay typically 10% from the measured ones, and within 25% four times in five, though small ones can be far off."}, "notes": ["The gradients are for atoms at rest. Vzz is the tensor's principal value of largest size. A coupling is the size of eQVzz/h, for the isotope's tabulated quadrupole moment Q (Stone, IAEA, INDC(NDS)-0833, 2021). A site's number counts its element's sites in the structure's order."], "caution": "Some of these results are doubtful; see the notes after them.", "structure": {"cell": {"a": 3.904, "b": 11.243, "c": 4.009}, "sites": [["Nb", "2a", 0, 0, 0], ["Zn", "2c", 0.5, 0, 0.5], ["Zn", "4i", 0, 0.3226, 0], ["Zn", "4j", 0, 0.1624, 0.5]], "relaxed_in": "r²SCAN", "starting_structure": "a calculated one from the Alexandria database"}, "values": {"sites": {"Nb": {"Vzz_1e21_V_per_m2": 1.87, "asymmetry": 0.75, "Vzz_axis": "along a", "isotope": "93Nb", "quadrupole_coupling_size_MHz": 14.5, "highest_NQR_line_MHz": 2.3}, "Zn1": {"Vzz_1e21_V_per_m2": 6.59, "asymmetry": 0.15, "isotope": "67Zn", "quadrupole_coupling_size_MHz": 19.4, "highest_NQR_line_MHz": 5.81}, "Zn2": {"Vzz_1e21_V_per_m2": 3.59, "asymmetry": 0.23, "isotope": "67Zn", "quadrupole_coupling_size_MHz": 10.6, "highest_NQR_line_MHz": 3.14}, "Zn3": {"Vzz_1e21_V_per_m2": 3.76, "asymmetry": 0.8, "isotope": "67Zn", "quadrupole_coupling_size_MHz": 11.1, "highest_NQR_line_MHz": 3.03}}}, "ground_state": {"method": "r²SCAN", "program": "our DFT code", "energy_above_hull_meV_per_atom": 39, "magnetic_order": "none"}, "repeats": [{"of": "a calculation of field gradients", "report": ["Electric field gradients at Nb, by VASP in r²SCAN, for the crystal at rest. Vzz is the tensor's principal value of largest size, in 10²¹ V/m², and η its asymmetry. C_Q is the size of eQVzz/h, for ⁹³Nb, which has spin 9/2 and Q = −320 mb. Every atom is held where it was in our DFT code's calculation of the field gradients.", "Nb: Vzz = +1.64 along a and η = 0.95, so ⁹³Nb has C_Q = 12.7 MHz and its highest NQR line at 1.96 MHz.", "Vzz at other sites: Zn1 +6.17, Zn2 +3.46, Zn3 +3.62.", "In our tests in r²SCAN, gradients of over 10²¹ V/m² differed between the two codes by 2.5% in the median, and by 14% or more at one site in ten.", "The number of sites follows from the structure, which the repeat holds, so it isn't checked."]}], "notes_on_the_results": {"notes": ["By Löwdin's projections, Nb's d orbitals hold 5.41 electrons, and dxy + dx²−y² − (dxz + dyz)/2 − dz² is +0.16, with z along the axis of Vzz. These counts move charge from anions to cations, so they compare only between sites with like neighbours, and to about 0.03 electron. A positive imbalance makes Vzz more positive, but uneven p orbitals, which aren't counted, often outweigh it.", "At Zn1, Zn2 and Zn3, a coarser mesh of k-points may change the gradient by up to a quarter, or by 0.04 × 10²¹ V/m² where it is small."]}, "run_times": {"this_property": ["Our DFT code, r²SCAN single point with electric field gradients (6 atoms, 4,500 k-points): 16 s on 16 vCPUs (AMD EPYC).", "Our DFT code, r²SCAN single point with electric field gradients (6 atoms, 2,112 k-points): 30 s on 4 vCPUs (AMD EPYC).", "Our DFT code, r²SCAN single point (6 atoms, 972 k-points): 23 s on 4 vCPUs (AMD EPYC).", "Together these used 7.8 vCPU-minutes."]}}